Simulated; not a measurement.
{"material": "amorphous P₀.₉Hf₀.₁O₂.₄₅ on GaN", "family": "amorphous insulators on GaN and silicon carbide", "design": {"channel": "GaN", "host": "P", "guest": "Hf", "share": 0.1, "nitrogen": 0}, "what": "band alignment of amorphous P₀.₉Hf₀.₁O₂.₄₅ on GaN(0001)", "method": "The line-up is the mean of 10 stacks in r²SCAN, and the insulator's edges are the median of 6 vibrating cells in dielectric-dependent PBE0. All were quenched with the learned potential PET-MAD. The channel's edges are HSE06's, with spin–orbit coupling. The code is our DFT code, but for the channel's lattice and spin–orbit shift and the permittivity, which are VASP's. The interfaces are abrupt, with no interlayer. A stack has a gap if r²SCAN gives it over 0.3 eV at its one k-point. The others are averaged in, and the barriers are unsound if they are the majority. The optical permittivity is from r²SCAN in VASP.", "check_against_measurements": {"summary": "Barriers for holes were compared with 18 photoemission values from three groups, mostly of simple oxides on GaN. A change of insulator within one group's values was 0.63 eV off, against 1.03 eV for predicting no change, but among the metal oxides alone it was hardly better than predicting no change. Barriers for electrons failed the same check (1.6 eV off, no better than no change), and oxynitrides, the interface's own dipole and the other properties are unchecked.", "properties": {"barrier for holes": {"bar": "missed, with an error in a change of 0.63 eV, where 0.5 was allowed and predicting no change gives 1.03", "least_change_taken_as_resolved": "0.65 eV"}}, "failed": {"barrier for electrons": "an error in a change of 1.63 eV, against a bar of 0.50 and 1.60 for predicting no change"}}, "known_limit": "Against 12 measured cases on GaN and SiC, ten of this method's conduction edges were within about 0.8 eV, as often high as low. MgO's was about 3 eV too low, and that of an oxide of Al and Ti 1.5 eV too high. So a change in the barrier for electrons between insulators was no better than predicting none.", "caveats": ["By our own rule, a cell is partly crystallised if its cations' strongest Bragg peak is over half a perfect crystal's. Glassy ones have 0.15 to 0.4 of it, and some lie between.", "The hybrid's gaps of these glasses can miss those of real films by about 2 eV either way. Silica's is 9.9 eV against a measured 8.9 (Afanas'ev and Stesmans, 2000), and MgO's barriers on GaN are 2.3 eV for holes and 0.1 for electrons, against a measured 1.2 and 2.8 (Supardan and colleagues, 2019)."], "percent_of_stacks_with_a_gap": 20.0, "channel_gap_ev": 3.154, "values": {"electron_barrier_ev": null, "hole_barrier_ev": null, "insulator_gap_ev": 9.157, "density_g_cm3": 2.386, "optical_permittivity": 2.108}, "standard_errors_of_sampling": {"electron_barrier_ev": 0.264, "hole_barrier_ev": 0.299, "insulator_gap_ev": 0.209, "density_g_cm3": 0.095, "optical_permittivity": 0.059}, "partly_crystallised_but_counted_with_the_rest": {"stacks": "0 of 10", "cells_of_the_glass": "0 of 6"}, "definitions": "The barrier for holes is the channel's valence edge less the insulator's, and that for electrons is the insulator's conduction edge less the channel's. By our own rule, the glass's valence edge passes over one filled level for every 20 anions, which in oxides usually puts it 0.2 to 0.7 eV under the highest, and with nitrogen can put it further. Its conduction edge passes over up to as many empty levels that are spread over fewer than ten atoms.", "notes_on_the_results": {"why_null": "Most of this design's stacks have no gap, so charge can cross their interfaces and pin the line-up. The mean barriers are left null, as are those of each stack with no gap."}, "run_times": ["r²SCAN and HSE06 on the channel's crystal in our DFT code (4 atoms): 11 s on 16 vCPUs (Intel Xeon).", "melt, quench and vibrations of the glass with PET-MAD, 6 runs (107 atoms): 2,508 to 2,619 s each on 4 vCPUs (AMD EPYC).", "r²SCAN relaxation of the glass in our DFT code, 6 runs (107 atoms): 429 to 899 s each on 16 vCPUs (AMD EPYC, Intel Xeon).", "levels of the glass in our DFT code, once with HSE06 and twice with dielectric-dependent PBE0, 6 runs (107 atoms): 278 to 500 s each on 16 vCPUs (AMD EPYC, Intel Xeon).", "melt and quench of the insulator on the channel with PET-MAD, 10 runs (291 atoms): 682 to 1,903 s each on 16 vCPUs (AMD EPYC, Intel Xeon).", "r²SCAN relaxation of the stack in our DFT code, 10 runs (381 atoms): 729 to 1,370 s each on 16 vCPUs (AMD EPYC, Intel Xeon)."]}